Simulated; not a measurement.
{"formula": "Pt3In7", "space_group": "Im-3m", "property": "lattice thermal conductivity", "of": {"temperature_K": 300}, "method": {"name": "the phonons' Boltzmann equation with three-phonon, four-phonon and isotope scattering but none by electrons, and wave-like tunnelling between branches, on forces from r²SCAN", "program": "The DFT code, phono3py 4.13 and FourPhonon 1.3, with our own scripts for the force constants", "known_error": "In our test on six metals, against the lattice's part in published calculations that have the electrons' scattering, three came within 15% and three were about 2 to 4 times too high, and four carbides and nitrides that we checked for their high values were 4 to 9 times too high."}, "notes": ["The conductivity is a mean over directions, for the perfect lattice as it is at 0 K, whether or not that survives to this temperature.", "The force constants were fitted to the forces in 34 randomly displaced supercells, without the long-range forces of Born charges, which need a gap.", "In r²SCAN the crystal has no gap, or one of under 0.1 eV. Heat that electrons carry, which is most of a good metal's, is left out, and so is their scattering of phonons. In our test, InAs, InSb and black phosphorus, whose calculated gaps are under 0.1 eV, came within 13% of their measured conductivities. Cu, TiC and θ-TaN came within 15% of the lattice's part in published calculations that have that scattering, but W was 4 times as high. Al was about 2 to 3.5 times as high as published even without it. TiN, HfN, TaC and NbC, which were checked for their high values, were 4 to 9 times as high as published lattice parts.", "The strongest bonds set the cubic forces' share, which says little of a loosely held atom.", "The carriers' medians are weighted by the heat that each mode carries, and that of the free path needn't be the product of the other two. These medians follow whichever modes still carry the heat, so more scattering can raise them.", "Branches are counted from the lowest at each wavevector.", "The phonons' mesh has 343 wavevectors, and a listed mode's share of the heat is that of all its equivalent wavevectors together. The modes nearest Γ also stand for the longer waves that the mesh misses, so their shares, and those of the lowest frequencies, depend on the mesh.", "Tunnelling between branches is in the conductivity, and is left out of the shares of the heat and of the medians. Tunnelling isn't calculated again for any figure in grains, with one isotope or without four-phonon scattering.", "The grains' walls are taken to scatter every phonon.", "The heat capacity and the diffusivity too are the vibrations' alone.", "The supercells' electrons are smeared by 0.2 eV, which weakens any anomaly that comes from the Fermi surface.", "Wavevectors q are in the reciprocal axes of the conventional cell.", "The values leave out spin–orbit coupling."], "structure": {"cell": {"a": 9.506}, "sites": [["Pt", "12e", 0.3455, 0, 0], ["In", "12d", 0.25, 0, 0.5], ["In", "16f", 0.1626, 0.1626, 0.1626]], "relaxed_in": "r²SCAN", "starting_structure": "a measured one from the Crystallography Open Database"}, "values": {"conductivity_W_per_m_K": 2.3, "isotopically_pure_conductivity_W_per_m_K": 2.3, "conductivity_in_100_nm_grains_W_per_m_K": 1.5, "lattice_thermal_diffusivity_mm2_per_s": 1.2, "isochoric_heat_capacity_MJ_per_m3_K": 1.88, "heat_carriers": {"median_free_path_nm": 41, "median_speed_km_per_s": 1.9, "median_lifetime_ps": 23, "percent_of_heat_capacity_that_carries_half_the_heat": 0.51}, "frequency_below_which_heat_is_carried_cm-1": {"50%": 29, "90%": 74}, "percent_of_heat_by_frequency_cm-1": {"0 to 20": 21, "20 to 30": 29, "30 to 40": 16, "40 to 50": 10, "50 to 60": 7, "60 to 70": 6, "70 to 80": 3, "80 to 90": 2, "90 to 100": 1, "over 100": 4}, "percent_of_heat_by_branch": {"1": 22, "2": 27, "3": 27, "4": 3, "5": 1, "6": 0, "7 to 60": 20}, "modes_that_carry_the_most_heat": [{"branch": 3, "at": "q = (1/7, 1/7, 0)", "equivalent_wavevectors": 12, "frequency_cm-1": 28, "speed_km_per_s": 3.8, "lifetime_ps": 44, "percent_of_heat": 17.8}, {"branch": 2, "at": "q = (1/7, 1/7, 0)", "equivalent_wavevectors": 12, "frequency_cm-1": 16, "speed_km_per_s": 2.1, "lifetime_ps": 76, "percent_of_heat": 10.0}, {"branch": 1, "at": "q = (1/7, 1/7, 0)", "equivalent_wavevectors": 12, "frequency_cm-1": 14, "speed_km_per_s": 1.9, "lifetime_ps": 72, "percent_of_heat": 7.4}, {"branch": 3, "at": "q = (2/7, 1/7, 1/7)", "equivalent_wavevectors": 24, "frequency_cm-1": 46, "speed_km_per_s": 3.0, "lifetime_ps": 12, "percent_of_heat": 4.6}, {"branch": 2, "at": "q = (2/7, 1/7, 1/7)", "equivalent_wavevectors": 24, "frequency_cm-1": 25, "speed_km_per_s": 1.9, "lifetime_ps": 25, "percent_of_heat": 4.0}, {"branch": 3, "at": "q = (2/7, 0, 0)", "equivalent_wavevectors": 6, "frequency_cm-1": 40, "speed_km_per_s": 3.7, "lifetime_ps": 23, "percent_of_heat": 3.8}, {"branch": 1, "at": "q = (2/7, 1/7, 1/7)", "equivalent_wavevectors": 24, "frequency_cm-1": 24, "speed_km_per_s": 1.8, "lifetime_ps": 27, "percent_of_heat": 3.6}, {"branch": 2, "at": "q = (3/7, 2/7, 1/7)", "equivalent_wavevectors": 48, "frequency_cm-1": 37, "speed_km_per_s": 1.7, "lifetime_ps": 13, "percent_of_heat": 2.6}], "heat_capacity_weighted_anharmonic_linewidth_percent_of_frequency": 2.9, "cubic_forces_at_classical_thermal_displacements_percent_of_harmonic": 23, "four_phonon_percent_of_heat_carrying_phonons_scattering": 6, "tunnelling_percent_of_conductivity": 10}, "ground_state": {"method": "r²SCAN", "program": "dft", "energy_above_hull_meV_per_atom": 12, "magnetic_order": "none"}, "notes_on_the_results": {"notes": ["The conductivity would be 6% higher without four-phonon scattering, and unchanged in the relaxation-time approximation.", "Our own correction for the longest sound waves, which phono3py's mesh samples poorly, gives 17% of the conductivity.", "A separate calculation of its harmonic spectrum, by frozen waves, found no imaginary mode at its own wavevectors."]}, "run_times": {"this_property": ["Drawing of randomly displaced supercells: 1 s on 4 vCPUs (AMD EPYC).", "r²SCAN single point, 38 runs: from 30 s (60 atoms, 18 k-points) to 4.2 min (100 atoms, 36 k-points) on 16 vCPUs, summing to 49 min.", "phono3py and FourPhonon, phonon Boltzmann transport with three-phonon scattering and randomly sampled four-phonon processes, after a fit of force constants to given forces (20 atoms, 343 three-phonon q-points): 90 s on 16 vCPUs (AMD EPYC).", "Together these used 14 vCPU-hours."]}}